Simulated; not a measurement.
{"formula": "Cd4Se3S", "space_group": "Pmn2_1", "property": "self-trapping of a carrier as a small polaron", "of": {"carrier": "electron"}, "method": {"name": "r²SCAN+rVV10 supercell at one k-point, searched from several distortions in PBEsol, with the carrier's self-interaction avoided by taking its energy from an orbital of the distorted, neutral cell and its forces from a run with a twentieth of it", "program": "VASP 6.6.1, with our DFT code for the permittivities", "known_error": "In 34 cases in oxides and halides, of which only three were free holes, it agreed with measurement on whether a carrier traps itself."}, "notes": ["A starting distortion around a single atom was calculated for Cd, and for no other element.", "Only a few of the crystal's bonds and sites were distorted, so a trap elsewhere isn't ruled out.", "The remaining notes are on the crystal's structure and ground state.", "The gap in r²SCAN+rVV10 is typically 20 to 30% too narrow, by our tests."], "values": {"trapping_energy_eV": 0.0}, "structure": {"cell": {"a": 8.544, "b": 7.399, "c": 6.966}, "sites": [["Cd", "2a", 0, 0.1551, 0], ["Cd", "2a", 0, 0.83, 0.4846], ["Cd", "4b", 0.2437, 0.6707, 0.0009], ["Se", "2a", 0, 0.1633, 0.6203], ["Se", "4b", 0.2491, 0.3324, 0.1211], ["S", "2a", 0, 0.8316, 0.1202]], "relaxed_in": "r²SCAN+rVV10", "starting_structure": "a calculated one from the Alexandria database"}, "ground_state": {"method": "r²SCAN+rVV10", "program": "our DFT code", "energy_above_hull_meV_per_atom": 2, "magnetic_order": "none"}, "notes_on_the_results": {"notes": ["The supercell has 48 atoms, and its images lie 10.2 Å apart. In that cell, at one mean-value k-point, away from Γ, VASP relaxed four starting distortions with PBEsol, in which none bound the electron, and then the likeliest of them with r²SCAN+rVV10. In r²SCAN+rVV10, at that k-point, the undistorted cell's lowest empty orbital is 43% on Se, 43% on Cd and 14% on S, counting only what lies within spheres about the atoms, which would miss much of it if it is s-like.", "No self-trapped electron was found. From the likeliest starting structure it spread too far to count as localised in both functionals, even when the forces that it exerts on the atoms were artificially increased. So the trapping energy is given as 0. A large polaron, wider than the cell, isn't ruled out."]}, "run_times": {"this_property": ["Our DFT code, r²SCAN single point, 2 runs (16 atoms): 14 s (24 k-points) and 53 s (96 k-points) on 4 vCPUs (AMD EPYC).", "Our DFT code, r²SCAN single point with band energies (16 atoms, 24 k-points, bands at 54 k-points): 22 s on 16 vCPUs (AMD EPYC).", "Our DFT code, r²SCAN single point with band energies (16 atoms, 24 k-points, bands at 4 k-points): 22 s on 4 vCPUs (AMD EPYC).", "Our DFT code, r²SCAN DFPT Γ-point phonons, permittivity and Born charges with their ground state (16 atoms, 54 k-points, 250-point k-mesh for the density and further k-points of its own for the field's response): 6.5 min on 16 vCPUs (AMD EPYC)."]}}